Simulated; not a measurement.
{"formula": "WCl3", "space_group": "P1", "property": "orbital make-up of the electronic states", "method": {"name": "r²SCAN+U+rVV10 (U = 3 eV on W), with Löwdin's projections of the states", "program": "our DFT code", "known_error": "In our tests on eleven compounds of Cr to Ni, VASP's U, which acts on other orbitals than our DFT code's, gave the d states 1 to 9 points more of the valence edge, in one made the lowest empty state another band's, and moved the d states' centre up by up to 0.4 eV and the anion's p down by up to 0.6 in the five where those were compared, while another choice of orbitals often changes a share by 10 to 60% of itself."}, "notes": ["Our DFT code projects the states on free atoms' orbitals, made orthogonal by Löwdin's method, and our own script averages over energy, so counts and shares are approximate.", "A shell's centre is the mean energy of the middle 80% of its filled states, over all its element's atoms, and its marks are the means around their 10% and 90% points. Its count includes its share of the bonds, so a formally empty shell has one too.", "Energies are from the valence-band top, and states are counted down to −17 eV. A shell may have gaps between its marks, so its centre is a mean and needn't be a level. Weight in a distant band can pull a mark far out, and the centre too.", "The U lowers the filled states of the shell that it acts on and raises the empty ones, so these figures depend on its size.", "The shares of the highest filled and the lowest empty state are means over any states that are degenerate with them. Those within 0.3 eV can differ, since a flatter band nearby can outweigh that state.", "The rest of the states lies in shells that aren't named, such as most elements' outer s, or in no orbital, as between the atoms. Most metals' empty p shells aren't projected on, so their neighbours' counts and shares take in part of that weight.", "These states are calculated without spin–orbit coupling, which would split W 5d.", "The remaining notes are on the crystal's structure and ground state.", "Another structure of this formula may hold other molecules, as an isomer does, and then isn't a form of the same compound.", "The magnetic orders were compared without spin–orbit coupling, which is strong on W, and can change which is lowest.", "r²SCAN+U+rVV10 can choose the wrong magnetic order, or give one to a crystal that really has none.", "With a U, an order of the d orbitals can distort a crystal far more than it really does."], "caution": "The crystal's structure or ground state is in some doubt; see the notes after the results.", "values": {"filled_shells": {"W 5d": {"electrons_per_atom": 4.5, "centre_eV": -3.3, "lower_mark_eV": null, "upper_mark_eV": -0.5}, "Cl 3p": {"electrons_per_atom": 5.3, "centre_eV": -3.09, "lower_mark_eV": -5.3, "upper_mark_eV": -0.8}}, "shares_within_0.3_eV_of_the_valence_band_top_percent": {"Cl 3p": 57, "W 5d": 41, "the rest": 2}, "shares_within_0.3_eV_of_the_conduction_band_bottom_percent": {"W 5d": 75, "Cl 3p": 22, "the rest": 2}, "shares_of_the_highest_filled_state_percent": {"Cl 3p": 56, "W 5d": 43, "the rest": 1}, "shares_of_the_lowest_empty_state_percent": {"W 5d": 77, "Cl 3p": 21, "the rest": 2}}, "structure": {"cell": {"a": 8.559, "b": 9.115, "c": 9.139, "alpha": 110.78, "beta": 108.31, "gamma": 107.91}, "sites": [["W", "1a", 0, 0, 0], ["W", "1a", 0.0461, 0.7204, 0.5332], ["W", "1a", 0.1936, 0.7728, 0.9102], ["W", "1a", 0.2856, 0.0974, 0.8578], ["W", "1a", 0.7646, 0.6262, 0.6714], ["W", "1a", 0.8642, 0.9548, 0.6257], ["Cl", "1a", 0.0667, 0.5657, 0.2779], ["Cl", "1a", 0.1312, 0.2196, 0.7077], ["Cl", "1a", 0.1881, 0.9204, 0.1853], ["Cl", "1a", 0.2296, 0.6006, 0.6622], ["Cl", "1a", 0.2783, 0.2735, 0.1198], ["Cl", "1a", 0.3324, 0.9644, 0.6084], ["Cl", "1a", 0.3673, 0.668, 0.0606], ["Cl", "1a", 0.4924, 0.3725, 0.5699], ["Cl", "1a", 0.4927, 0.0208, 0.0249], ["Cl", "1a", 0.5586, 0.3517, 0.9633], ["Cl", "1a", 0.5611, 0.7057, 0.5048], ["Cl", "1a", 0.6929, 0.0627, 0.4768], ["Cl", "1a", 0.7134, 0.755, 0.9189], ["Cl", "1a", 0.7667, 0.4461, 0.4079], ["Cl", "1a", 0.8212, 0.123, 0.8693], ["Cl", "1a", 0.864, 0.8038, 0.3484], ["Cl", "1a", 0.9234, 0.5072, 0.8225], ["Cl", "1a", 0.9761, 0.1508, 0.2535]], "relaxed_in": "r²SCAN+U+rVV10 (U = 3 eV on W)", "starting_structure": "a calculated one from the Materials Project"}, "ground_state": {"method": "r²SCAN+U+rVV10", "program": "our DFT code", "energy_above_hull_meV_per_atom": 253, "magnetic_order": "ferrimagnetic"}, "notes_on_the_results": {"notes": ["Part of W 5d lies far down, among the s bands, which pull its lower mark down to −7.9 eV, so that isn't given as a value.", "The remaining notes are on the crystal's structure and ground state.", "The crystal's relaxation began in space group R-3 with 24 atoms in the primitive cell, and didn't keep that symmetry.", "The crystal lies 253 meV per atom above another structure of this formula, in space group R-3.", "Its opposed W moments are equal, as in an antiferromagnet, and it counts as ferrimagnetic only because no symmetry relates their sites.", "The electrons with a U may settle in several states, and this is the lowest that a search found in this cell.", "The gap in r²SCAN+U+rVV10 may be too narrow, but a U on Mo or W can also open a gap in a crystal that is really a metal.", "A U works against bonds between atoms of Mo or W, and favours moments in their place: in our tests with r²SCAN, it removed the pairs of MoO₂'s measured structure, and took the real La₂Mo₂O₇ from 9 to 67 meV per atom above the hull. Here such atoms have moments and lie near enough to bond, so those moments, the structure and any gap may be false, and the crystal may seem more stable than it is."]}, "run_times": {"this_property": ["Our DFT code, r²SCAN+U+rVV10 single point with density of states (24 atoms, 4×4×4 k-mesh, 8×8×8 k-mesh for the density of states, spin-polarised): 11 min on 16 vCPUs (AMD EPYC)."]}}